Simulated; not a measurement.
{"formula": "CsNaSn2Br6", "space_group": "R3", "property": "effective masses", "method": {"name": "r²SCAN+rVV10 without spin–orbit coupling or phonons, as the bare bands' conductivity masses, averaged over each edge's carriers at 300 K", "program": "The DFT code and BoltzTraP2 26.3.1", "known_error": "In our tests against HSE06 with spin–orbit coupling, r²SCAN's mean masses were 8% off for the electrons of 12 semiconductors and 13% off for the holes of nine, which were mostly too light."}, "notes": ["A carrier's mass is the harmonic mean over directions.", "The distance to the next band is the least at one k-point, among the states within 0.1 eV of the edge.", "Spin–orbit coupling on its heavy atoms can change the masses markedly.", "Coordinates of k are in the reciprocal axes of the conventional cell.", "The remaining notes are on the crystal's structure and ground state.", "The gap of a halide in r²SCAN+rVV10 is typically 25 to 35% too narrow, by our tests.", "With spin–orbit coupling a gap in r²SCAN+rVV10 is usually too narrow, so it needn't be nearer the real one than the gap without."], "structure": {"cell": {"a": 7.759, "c": 21.002}, "sites": [["Cs", "3a", 0, 0, 0], ["Na", "3a", 0, 0, 0.4688], ["Sn", "3a", 0, 0, 0.2678], ["Sn", "3a", 0, 0, 0.783], ["Br", "9b", -0.0002, 0.5557, 0.0416], ["Br", "9b", 0.0283, 0.3622, 0.8652]], "relaxed_in": "r²SCAN+rVV10", "starting_structure": "a calculated one from the Alexandria database"}, "values": {"electron_mass_mₑ": 0.63, "electron_masses_by_direction_mₑ": {"in the ab plane": 0.89, "along c": 0.4}, "electron_density_of_states_mass_mₑ": 1.5, "effective_density_of_conduction_states_at_300_K_per_cm3": 4.5e+19, "conduction_bottom_at": "near k = (0, 0, 0.46)", "distance_to_the_next_conduction_band_eV": 0.06, "hole_mass_mₑ": 0.35, "hole_masses_by_direction_mₑ": {"in the ab plane": 0.37, "along c": 0.33}, "hole_density_of_states_mass_mₑ": 0.34, "effective_density_of_valence_states_at_300_K_per_cm3": 4.9e+18, "valence_top_at": "Γ", "distance_to_the_next_valence_band_eV": 1.88}, "ground_state": {"method": "r²SCAN+rVV10", "program": "dft", "energy_above_hull_meV_per_atom": 62, "magnetic_order": "none"}, "run_times": {"this_property": ["r²SCAN+rVV10 single point with band energies (10 atoms, 3×3×3 k-mesh, bands at 30 k-points): 15 s on 4 vCPUs (Intel Xeon).", "r²SCAN+rVV10 single point with band energies, 5 runs (10 atoms, 3×3×3 k-mesh): from 11 s (bands at 91 k-points) to 26 s (bands at 320 k-points) on 16 vCPUs (Intel Xeon), summing to 94 s.", "BoltzTraP2, band interpolation and Boltzmann transport (10 atoms, 4 bands, 566 irreducible k-points): 20 s on 4 vCPUs (Intel Xeon).", "Together these used 27 vCPU-minutes."]}}